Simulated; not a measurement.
{"formula": "Y3Mg3Au2Ga", "space_group": "P-62m", "property": "optical response and colour of a metal", "method": {"name": "r²SCAN", "program": "dft", "known_error": "In our tests on 21 metals, its reflectance near 633 nm missed the measured one by 4 percentage points in the median, but by 19 to 28 in copper, TiN and AuAl₂, and in an earlier test by 38 in VN."}, "notes": ["The spectrum is that of independent particles, without local fields or spin–orbit coupling. The free electrons' damping isn't calculated, but taken as 0.1 eV. The transitions between bands are smeared by 0.1 eV, and their lifetimes, which would smooth peaks and dips, are left out.", "A reflectance is a flat surface's at normal incidence, and the colour is that of its mirror reflection in daylight. They and ε are means over polarisations. The film is free-standing and has that mean ε, and the sunlight is AM1.5G. The sphere is far smaller than the wavelength, and a value for a range is a mean over photon energy.", "r²SCAN puts the filled d bands of Au too high, so any transitions from them begin too low, in a true metal by some tenths of an eV.", "The lowest plasmon is taken as the first energy at which ε₁ rises through zero with an ε₂ under 2, or under 5 if that zero is sharp. The strongest peak of energy loss can lie far higher. Over 8 eV ε₁ often grazes zero, so the plasmon can be many eV wide, and another zero could have counted. Its energy hasn't been tested against measurement."], "values": {"unscreened_plasma_energy_of_free_electrons_eV": 3.64, "least_unscreened_plasma_energy_over_polarisations_eV": 2.64, "polarisation_of_plasmon_and_onset": "along c", "lowest_plasmon_eV": 12.24, "interband_onset_eV": null, "reflectance_percent": {"450 nm": 60, "550 nm": 60, "633 nm": 61, "650 nm": 61}, "permittivity_at_633_nm": {"ε1": -6.6, "ε2": 19}, "interband_ε2": {"0.5 eV": 63, "0.75 eV": 38, "1 eV": 28, "1.25 eV": 29, "1.5 eV": 28, "2 eV": 19, "3 eV": 8.2, "5 eV": 6.7}, "plasmonic_quality_−ε1/ε2_at_633_nm": 0.35, "colour_CIELAB": {"L*": 82, "a*": 1, "b*": 1, "C*": 1}, "sunlight_absorbed_by_an_opaque_piece_percent": 37, "daylight_through_a_10_nm_film_percent": 26, "width_of_hyperbolic_range_eV": 0.0, "absorption_of_a_small_sphere_in_water_um2_per_um3": {"400 to 700 nm": 20, "700 to 1350 nm": 5.0}, "mean_interband_ε2_from_800_to_2500_nm": 34}, "structure": {"cell": {"a": 7.582, "c": 4.1}, "sites": [["Y", "3f", 0.413, 0, 0], ["Mg", "3g", 0.7551, 0, 0.5], ["Au", "2d", "1/3", "2/3", 0.5], ["Ga", "1a", 0, 0, 0]], "relaxed_in": "r²SCAN", "starting_structure": "a calculated one from the Open Quantum Materials Database"}, "ground_state": {"method": "r²SCAN", "program": "dft", "energy_above_hull_meV_per_atom": 46, "magnetic_order": "none"}, "notes_on_the_results": {"notes": ["The free electrons' plasma energy is 3.64 eV (2.6 across c and 5.1 along c). The plasmon is given for light polarised along c, where the crystal conducts best. That polarisation's ε₁ first rises through zero at 4.18 eV, but with an ε₂ of 3.8 that is too damped to count as a plasmon. With such a loss a zero counts only if its width is under a fifth of its energy, and this one's width is 1.07 eV. The lowest zero that is sharp, or has little loss, is the plasmon at 12.24 eV.", "Up to 8 eV, the mean ε₂ of the transitions between bands has a local peak of 6.7 at 5.0 eV. For light polarised along c, the ε₂ of the transitions between bands is already over 1 at 0.3 eV, the lowest energy that is looked at, so no onset is given. A clear window, in which it stays under 1 just above the plasmon, is looked for only where the plasmon lies under 5 eV.", "At 633 nm, depending on the polarisation, it reflects 62% across c and 59% along c, a contrast of 2 points by the unrounded values.", "Between 0.5 and 5 eV, a small sphere of it in water absorbs with its most prominent peak at 3.64 eV, where its cross-section for each volume is 84 μm² per μm³ and ε is −3.2 + 4.4i for the polarisation that absorbs most. The sphere's plasmon needs ε₁ near −3.5 and a small ε₂.", "From 1.06 eV to 1.41 eV, ε₁ is negative for one polarisation and positive for another, and that is the widest of several such stretches. But to count as hyperbolic it has to be larger in size than ε₂ in both, and no such range is 0.05 eV wide. Within that stretch it comes nearest at 1.18 eV, where ε is 2.0 + 30i across c and −12 + 29i along c."]}, "run_times": {"this_property": ["r²SCAN single point with independent-particle optics (9 atoms, 396 k-points, 132 bands, k·p interpolation between the k-points): 86 s on 4 vCPUs (AMD EPYC)."]}}